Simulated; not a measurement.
{"formula": "MgSiAs2", "space_group": "I-42d", "property": "doping limits", "method": {"name": "r²SCAN supercells of the charged native defects, at one k-point, corrected for their size, and set against HSE06's band edges", "program": "VASP 6.6.1, with our DFT code for the band edges and the permittivity, and pydefect 0.10.1 for the correction", "known_error": "Where two crystals' limits differed by 0.75 eV or more, the one with the lower value had reached the higher measured carrier density in 26 of 26 p-type pairs, mostly against three oxides, and 36 of 47 n-type ones, and in wide gaps the limits can be too hopeful by 0.7 eV or more."}, "notes": ["A limit is the Fermi level at which the first of these native defects costs nothing, and says nothing of whether a dopant dissolves or is shallow.", "The remaining notes are on the crystal's structure and ground state.", "The gap in r²SCAN is typically 20 to 30% too narrow, by our tests."], "values": {"host_band_gap_eV": 1.81, "p_type_limit_above_valence_band_eV": 0.02, "n_type_limit_below_conduction_band_eV": 0.07, "growth_for_these_limits": "the best for each doping"}, "structure": {"cell": {"a": 5.917, "c": 10.686}, "sites": [["Mg", "4a", 0, 0, 0], ["Si", "4b", 0, 0, 0.5], ["As", "8d", 0.2865, 0.25, 0.125]], "relaxed_in": "r²SCAN", "starting_structure": "a calculated one from the Materials Project"}, "ground_state": {"method": "r²SCAN", "program": "our DFT code", "energy_above_hull_meV_per_atom": 0, "magnetic_order": "none"}, "notes_on_the_results": {"notes": ["The limits are from vacancies of Mg, Si and As; interstitial Mg, Si and As; the antisites As on Mg, As on Si, Mg on As, Si on Mg, Mg on Si and Si on As. Net charges are in brackets, with any spin. With its electrons paired, each is taken at its usual charges, or, if it has none, at growing charges of both signs, up to one that is too great for it, and beyond 4 only as far as its ions' full charges lead. Unpaired electrons are tried where one of those states has a level for them. A listed state needn't be the defect's stable one anywhere in the gap, and at a high charge may include carriers that the host traps beside it. The supercell has 48 atoms, and its images lie 10.8 Å apart. There, at one k-point, VASP relaxed 65 defect structures with PBEsol, and then, with r²SCAN, each defect's best at each charge that it held. A relaxation stops, often at its first step in the second functional, once it is predicted to gain under 4 meV more in the first or 8 meV in the second, and that gain is counted. One that runs out of steps may have up to 50 meV left. The size correction (after Kumagai and Oba) uses a static permittivity of 10.7 to 11.0 by axis.", "Aligned by the mean electrostatic potential, HSE06's valence-band top lies 0.22 eV below r²SCAN's, and its conduction-band bottom 0.07 eV above r²SCAN's, whose gap is 1.52 eV with the supercell's settings. The chemical potentials are bounded by the crystal's competing phases, calculated in our DFT code with r²SCAN at 0 K. Any lower form of its own formula is ignored.", "p-type limit: 0.02 eV, counted from the valence-band top into the gap. With the Fermi level there, Si on Mg (2+) costs nothing. By HSE06's edges that is too near the edge to tell whether p-type doping is hindered. This is in the growth that favours p-type doping most, with chemical potentials, counted from the elements at 0 K, of −1.28 eV for Mg, −0.28 eV for Si and −0.06 eV for As, in equilibrium with solid Mg₃As₂ from the Materials Project and solid MgAs₄ from the Materials Project.", "In that growth, with the Fermi level at the valence-band top, the formation energies, in the order in which the donors would pin it, are −0.04 eV for Si on Mg (2+), 0.11 eV for As on Si (+), 0.76 eV for As on Mg (3+), 0.57 eV for As on Mg (2+, spin 1/2), 0.58 eV for interstitial Mg (2+), 1.78 eV for interstitial As (3+), 2.82 eV for interstitial Si (4+), 2.26 eV for the As vacancy (3+), 0.76 eV for As on Mg (+), 2.42 eV for interstitial Si (3+, spin 1/2), 1.62 eV for interstitial As (2+, spin 1/2), 0.91 eV for Si on Mg (+, spin 1/2), 3.83 eV for Mg on As (4+, spin 1/2), 3.00 eV for Mg on As (3+), 5.35 eV for Mg on As (5+), 2.32 eV for the As vacancy (2+, spin 1/2), 2.85 eV for Mg on As (2+, spin 1/2), 1.82 eV for interstitial As (+), 2.03 eV for interstitial Mg (+, spin 1/2), 2.37 eV for the As vacancy (+) and 3.10 eV for Mg on As (+). Si on Mg (2+) has 4 As at 2.46 Å, where Mg had 4 As at 2.62 Å.", "n-type limit: 0.07 eV, counted from the conduction-band bottom into the gap. With the Fermi level there, Mg on Si (2−) and the Mg vacancy (2−) cost nothing. By HSE06's edges that is too near the edge to tell whether n-type doping is hindered. This is in the growth that favours n-type doping most, with chemical potentials, counted from the elements at 0 K, of −1.35 eV for Mg, −0.16 eV for Si and −0.09 eV for As, in equilibrium with solid SiAs (structure by analogy) and solid SiAs₂ from the Materials Project.", "In that growth, with the Fermi level at the conduction-band bottom, the formation energies, in the order in which the acceptors would pin it, are −0.14 eV for Mg on Si (2−), −0.14 eV for the Mg vacancy (2−), 1.81 eV for the Si vacancy (4−), 1.71 eV for the Si vacancy (3−, spin 1/2), 1.03 eV for Si on As (−), 3.17 eV for the As vacancy (3−), 1.10 eV for the Mg vacancy (−, spin 1/2), 1.15 eV for Mg on Si (−, spin 1/2), 5.04 eV for interstitial As (4−, spin 1/2), 3.83 eV for interstitial As (3−), 2.55 eV for the As vacancy (2−, spin 1/2), 5.30 eV for Mg on As (3−), 1.80 eV for interstitial As (−), 3.61 eV for interstitial As (2−, spin 1/2), 2.24 eV for the As vacancy (−), 4.82 eV for Mg on As (2−, spin 1/2) and 4.36 eV for Mg on As (−). Mg on Si (2−) has 4 As at 2.54 Å, where Si had 4 As at 2.36 Å.", "A hole or an electron in a wide orbital that is made of a band's own states is taken to move with that band's edge from r²SCAN to HSE06. The formation energies above include that change, which is 0.07 eV for interstitial Mg (+, spin 1/2), 0.44 eV for Mg on As (5+), 0.22 eV for the Mg vacancy (−, spin 1/2), 0.07 eV for interstitial As (4−, spin 1/2), 0.14 eV for Mg on As (3−), 0.07 eV for Mg on As (2−, spin 1/2) and 0.22 eV for Mg on Si (−, spin 1/2)."]}, "run_times": {"this_property": ["Our DFT code, r²SCAN single point (8 atoms, 75 k-points): 7 s on 4 vCPUs (Intel Xeon).", "Our DFT code, HSE06 single point with band energies (8 atoms, 75 k-points, bands at 3 k-points): 53 s on 16 vCPUs (Intel Xeon).", "Our DFT code, r²SCAN single point with band energies (8 atoms, 5×5×5 k-mesh, bands at 4 k-points): 11 s on 4 vCPUs (Intel Xeon).", "Our DFT code, r²SCAN DFPT Γ-point phonons, permittivity and Born charges with their ground state (8 atoms, 75 k-points, 144-point k-mesh for the field's response in a reduced basis): 3.8 min on 16 vCPUs (Intel Xeon).", "pydefect, finite-size charge corrections, 105 runs: 2 to 4 s each on 4 vCPUs, summing to 4.7 min.", "Its runs, timed or not, include those on the perfect crystal, and any on an element, but not those behind its hull of competing phases."]}}